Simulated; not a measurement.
{"formula": "Y6Cu2S", "space_group": "P2_1/c", "property": "relaxed structure and formation energy", "method": {"name": "r²SCAN", "program": "dft", "known_error": "On alloys and other crystals with few anions or none in our tests, it missed measured formation enthalpies by 0.05 eV per atom and volumes by 1.5% on average. Its competing phases and elements may have used any of our builds. Put on one zero, their energies agreed within 0.13 meV per atom in nine of ten, but about one magnetic run in fifty ended in another state."}, "notes": ["A learned potential took the relaxation's first steps, and DFT finished it. No distortion of lower symmetry was looked for, except any that an order of spins or orbitals brings, so the crystal may be unstable against one.", "The hull is built from a list of measured and predicted phases of these elements, in the same method. Most of those were relaxed by a learned potential and then loosely by DFT, which in a few left the potential's cell as it was.", "In our tests the cohesive energies of 22 transition metals missed by 0.4 eV per atom on average, and a compound carries its elements' errors in proportion.", "The states at the Fermi level are averaged over about 0.1 eV.", "A label such as Y1 counts that element's sites, in the structure's order.", "The formation energy is relative to hcp Y (ferromagnetic in r²SCAN, unlike the real metal; the moments lower that metal by about 40 meV per Y atom), fcc Cu and orthorhombic S₈.", "Our list of phases has no other structure of this formula, so none was compared."], "caution": "Some of these results are doubtful; see the notes after them.", "values": {"formation_energy_eV_per_atom": -0.591, "energy_above_hull_meV_per_atom": 31, "cohesive_energy_eV_per_atom": 4.53, "band_gap_eV": 0.0, "states_at_fermi_level_per_eV_per_atom": 0.82, "unenhanced_sommerfeld_coefficient_mJ_per_K2_per_mol_of_atoms": 1.94, "density_g_per_cm3": 4.89, "volume_Å3_per_atom": 26.14, "magnetic_order": "ferromagnetic", "kind_of_order_is_decided_in_this_method": false, "net_moment_μB_per_formula_unit": 1.4, "dimensions_of_bonding": 3, "is_polar": false, "nearest_neighbours_Å": {"Y–S": 2.69, "Y–Cu": 2.86}, "neighbours": {"Y1": "1 S at 2.72 Å, 2 Cu at 2.87 and 2.88 Å and 11 Y at 3.66 to 3.89 Å", "Y2": "1 S at 2.72 Å, 2 Cu at 2.88 and 2.94 Å and 11 Y at 3.59 to 3.90 Å [1 more Cu at 3.74 Å]", "Y3": "1 S at 2.69 Å, 3 Cu (1 at 2.86, 1 at 2.94 and 1 at 3.43 Å) and 8 Y at 3.59 to 3.77 Å", "Cu": "7 Y (6 at 2.86 to 2.94 and 1 at 3.43 Å)", "S": "6 Y (2 at 2.69 and 4 at 2.72 Å) [SY₆ octahedron]"}, "lowest_mixture_of_other_formulas": [{"formula": "Y2CuS", "space_group": "Cmcm", "share_of_atoms": 0.444, "formation_energy_eV_per_atom": -1.278, "structure_is_from": "Alexandria"}, {"formula": "Y", "share_of_atoms": 0.333}, {"formula": "YCu", "space_group": "Pnma", "share_of_atoms": 0.222, "formation_energy_eV_per_atom": -0.242, "structure_is_from": "the Materials Project"}], "energy_above_that_mixture_meV_per_atom": 31}, "structure": {"cell": {"a": 6.501, "b": 7.203, "c": 11.751, "beta": 121.24}, "sites": [["Y", "4e", 0.1029, 0.04, 0.2544], ["Y", "4e", 0.2425, 0.6719, 0.0693], ["Y", "4e", 0.4022, 0.1933, 0.0697], ["Cu", "4e", 0.3219, 0.109, 0.7621], ["S", "2a", 0, 0, 0]], "relaxed_in": "r²SCAN", "before_relaxation": {"source": "a calculated one from the Alexandria database", "space_group": "P2_1/c", "cell": {"a": 6.496, "b": 7.183, "c": 11.787, "beta": 121.2}, "sites": [["Y", "4e", 0.1011, 0.0347, 0.2535], ["Y", "4e", 0.242, 0.672, 0.0706], ["Y", "4e", 0.4021, 0.1941, 0.0663], ["Cu", "4e", 0.3257, 0.1113, 0.7621], ["S", "2a", 0, 0, 0]]}}, "notes_on_the_results": {"notes": ["The relaxed crystal is itself among the listed phases, one from Alexandria.", "The magnetic order is undecided, since a rougher run with opposed spins, which are slight within the atomic spheres, ended near or below parallel spins and wasn't followed up. DFT often gives a metal weak moments that the real one lacks, so this one's may not be real."]}, "run_times": {"relaxation_and_ground_state": ["The learned potential PET-MAD, first guess at the structure, which DFT may not use (18 atoms): 12 s on 4 vCPUs (Intel Xeon).", "r²SCAN single point (18 atoms, 24 k-points, spin-polarised): 74 s on 4 vCPUs (Intel Xeon).", "r²SCAN single point, 11 runs (18 atoms): from 17 s (200 k-points) to 3.1 min (96 k-points, spin-polarised, light settings) on 16 vCPUs, summing to 14 min.", "r²SCAN relaxation, 2 runs (18 atoms, 90 k-points, 5 steps): 49 s and 78 s (spin-polarised) on 16 vCPUs (Intel Xeon).", "r²SCAN single point with band energies (18 atoms, 200 k-points, bands at 158 k-points, spin-polarised): 2.3 min on 16 vCPUs (Intel Xeon).", "Together these used 4.9 vCPU-hours."]}}